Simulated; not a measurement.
{"formula": "Cu4In3AlSe8", "space_group": "P1", "property": "elastic stiffness", "method": {"name": "r²SCAN, from the stresses under strains of about 1% with the atoms relaxed, at 0 K", "program": "dft", "known_error": "In our tests of r²SCAN on semiconductors and insulators without moments, the bulk modulus was typically 6% from the measured one (167 crystals), and the shear modulus 4%, mostly too high (57)."}, "notes": ["The constants are the independent ones, in Voigt's notation, with x along a and y in the plane of a and b.", "The first three moduli are a polycrystal's, as Hill's means of Reuss's and Voigt's bounds, and they give the sound speeds and the Debye temperature. The hydrostatic bulk modulus is a single crystal's, in the limit of zero pressure. The minimum conductivity is Cahill's estimate of what vibrations alone would carry in the same solid fully disordered, at high temperature, and isn't the crystal's.", "An elastically stable crystal can still have unstable vibrations.", "The remaining notes are on the crystal's structure and ground state.", "r²SCAN puts Cu's and Ag's filled d levels too high, so such a compound's gap is typically 0.6 to 1.1 eV too narrow, and can close."], "structure": {"cell": {"a": 5.749, "b": 7.049, "c": 10.761, "alpha": 90.12, "beta": 74.51, "gamma": 65.94}, "sites": [["Cu", "1a", 0, 0, 0], ["Cu", "1a", 0.1216, 0.1317, 0.6359], ["Cu", "1a", 0.4911, 0.5154, 0.5113], ["Cu", "1a", 0.6203, 0.6337, 0.1257], ["In", "1a", 0.2436, 0.2579, 0.2559], ["In", "1a", 0.3764, 0.3822, 0.8757], ["In", "1a", 0.8658, 0.8826, 0.3855], ["Al", "1a", 0.7485, 0.7571, 0.7556], ["Se", "1a", 0.0646, 0.8212, 0.5824], ["Se", "1a", 0.192, 0.929, 0.1792], ["Se", "1a", 0.3131, 0.0494, 0.815], ["Se", "1a", 0.4141, 0.2142, 0.461], ["Se", "1a", 0.5906, 0.3169, 0.0656], ["Se", "1a", 0.7085, 0.4501, 0.6821], ["Se", "1a", 0.7719, 0.5723, 0.317], ["Se", "1a", 0.912, 0.7076, 0.9435]], "relaxed_in": "r²SCAN", "starting_structure": "a calculated one from the Materials Project"}, "values": {"bulk_modulus_GPa": 63.7, "shear_modulus_GPa": 25.1, "young_modulus_GPa": 66.6, "poisson_ratio": 0.33, "elastically_stable": true, "elastic_constants_GPa": {"C11": 83.7, "C12": 53.6, "C13": 53.4, "C22": 97.1, "C23": 41.0, "C33": 96.5, "C44": 22.5, "C55": 35.0, "C66": 35.3, "C14": -0.4, "C15": 0.2, "C16": 0.1, "C24": 9.5, "C25": -0.1, "C26": 0.0, "C34": -9.9, "C35": -0.2, "C36": -0.1, "C45": -0.1, "C46": 0.0, "C56": -0.3}, "density_g_per_cm3": 5.48, "hydrostatic_bulk_modulus_GPa": 63.7, "bulk_modulus_bounds_GPa": [63.7, 63.7], "shear_modulus_bounds_GPa": [23.0, 27.2], "universal_anisotropy_index": 0.9, "bulk_over_shear_modulus": 2.54, "young_moduli_along_x_y_z_GPa": [42.2, 56.5, 56.2], "linear_compressibilities_along_x_y_z_per_TPa": [5.3, 5.12, 5.28], "longitudinal_sound_speed_km_per_s": 4.21, "transverse_sound_speed_km_per_s": 2.14, "mean_sound_speed_km_per_s": 2.4, "debye_temperature_K": 248, "minimum_lattice_thermal_conductivity_W_per_m_K": 0.57}, "ground_state": {"method": "r²SCAN", "program": "dft", "energy_above_hull_meV_per_atom": 3, "magnetic_order": "none"}, "run_times": {"this_property": ["r²SCAN relaxation in a fixed cell for the elastic constants, 12 runs (16 atoms, 480 k-points): from 7.9 min (3 steps) to 15 min (7 steps) on 16 vCPUs (AMD EPYC), summing to 2.3 h."]}}